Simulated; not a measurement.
{"material": "amorphous SiO₂/largely crystalline HfO₂ with an oxide layer of 75% Dy and 25% Gd", "family": "dipole layers between amorphous silica and largely crystalline hafnia", "design": {"dopant": "Gd", "codopant": "Dy", "share": 75}, "added_cations_1e14_per_cm2": {"Dy": 5.44, "Gd": 1.81}, "method": "Learned potentials made this structure. NEP89 quenched the two films, and PET-MAD relaxed them, and then, with every mass set to 25 u, melted the middle of the stack at 5000 K, held it at 3200 K for 4.5 ps, cooled it to 1400 K in 9 ps and then to 100 K, and relaxed it. r²SCAN in VASP at 420 eV (PAW, Γ point, dipole correction) then relaxed it for up to 12 steps, towards 0.12 eV/Å. Atoms tagged 0 stayed where the potentials put them, and those tagged 2 moved as one body. A threshold shift is the vacuum step of a blank, which is the same stack with a layer of HfO₂, less this stack's. The learned potential is poor for open 4f shells, so it melted Y in place of Dy, and only the DFT relaxation tells the two apart. There Dy is trivalent, with its 4f electrons held in the core, so their levels are left out of the gap. The learned potential is poor for open 4f shells, so it melted Y in place of Gd, and only the DFT relaxation tells the two apart. There Gd is trivalent, with its 4f electrons held in the core, so their levels are left out of the gap. Our DFT code has no PAW file of Eu, Gd or Yb with 4f in the core, so VASP calculated these cells. The undoped ones are our DFT code's.", "check_against_measurements": "This method missed its check: for six elements, differences between mean shifts were 0.32 V off, where 0.25 was allowed and predicting no change gives 0.44. That supports a large change's direction, and not its size. The other quantities are unchecked. Measured with Dy alone, in other stacks: about −0.25 V from a 1 nm cap, of which an unknown share reached the interface (Van Elshocht et al., Journal of Vacuum Science and Technology B 27, 209, 2009). Measured with Gd alone, in other stacks: about −0.35 V from a cap of unknown dose, though +0.11 V without the gate's silicon overlayer (Caraveo-Frescas et al., Applied Physics Letters, 2012).", "limits": "There is no silicon channel, gate metal or fixed charge, and the layer was put at the interface by hand. The potentials have no explicit long-range electrostatics. PET-MAD's energies favour large dipoles more than r²SCAN's do, so it probably exaggerates differences between layers. The slab's free faces can set its gap. The melt's height is fixed by an assumed volume for each oxide, which the added thickness mostly repeats.", "note": "This is one small glass. Its step scatters from glass to glass by 0.6 to 1.2 V, depending on the layer, so only the mean of many is a prediction. A state's shares are of its weight inside VASP's PAW spheres, and another division would give other shares.", "caution": "Some of these results are doubtful; see the notes after them.", "zero_of_the_shifts": "The blank only adds HfO₂ to HfO₂, which should shift nothing, yet its vacuum step lies 0.26 ± 0.05 V from that of the stack with no layer, for an unknown cause. So the zero of these shifts is unsure by about that much, and those from the blank were mostly more negative than the measured ones.", "threshold_shift_of_all_cells_V": {"mean": -0.451, "standard_error": 0.075, "cells": 128, "mean_from_the_stack_with_no_layer": -0.186}, "r2SCAN": {"vacuum_step_hafnia_less_silica_eV": -2.312, "slab_gap_eV": 3.918, "highest_filled_state_shares": {"Si": 0.0, "O": 0.91, "Hf": 0.0, "Dy": 0.07, "Gd": 0.01}, "lowest_empty_state_shares": {"Si": 0.0, "O": 0.15, "Hf": 0.85, "Dy": 0.0, "Gd": 0.0}, "threshold_shift_V": 0.007, "largest_force_left_eV_per_angstrom": 0.102, "dopants": {"Dy": {"effective_coordination_number": 4.98, "oxygen_bond_angstrom": 2.239, "share_of_its_oxygens_on_Si": 0.5, "share_of_its_oxygens_on_Hf": 0.5}, "Gd": {"effective_coordination_number": 4.88, "oxygen_bond_angstrom": 2.313, "share_of_its_oxygens_on_Si": 0.83, "share_of_its_oxygens_on_Hf": 0.0}}, "Si_O_Si_bridges": 40, "oxygens_on_one_Si": 16, "O_O_bonds": 0}, "structure_from_the_learned_potentials": {"cell_angstrom": [10.5, 10.5, 29.0], "elements": "Si O Si Si Si O O Si O O Si O O O O O Si O Si O O O O Si O Si Si O O O O Si O O O Si Si Si O O O Si Si Si Si O Si O O O O O O Si O O Si O O O O O O O O O Si O O Si O O Hf Hf O O O O Hf O Hf O O O O O O O Hf O O O O Hf Hf O O O Hf Hf O O Hf Hf O O O Hf O O O O O O O Hf Hf O Hf O O O O O O O O Hf O Hf O Hf Hf O O Hf O Hf O Hf O Hf Hf O O Dy O Dy Dy O O O O Dy O O Gd Dy O O Gd O Dy O", "tags": "00010100000110000111010101100011010000111011011010101100001101001110101121222121112211121121222212212221221122112221221111221112121121122122111111111111111111111111", "positions_angstrom": [[4.517, 4.554, 6.025], [3.075, 4.313, 6.719], [4.161, 9.939, 6.043], [0.388, 5.692, 13.132], [8.043, 7.101, 6.108], [4.43, 0.524, 9.997], [4.951, 3.144, 5.369], [3.866, 0.668, 8.523], [1.1, 3.578, 8.386], [8.564, 9.489, 8.474], [5.426, 1.963, 6.386], [0.097, 10.15, 10.374], [4.06, 2.408, 11.742], [9.339, 2.092, 8.114], [1.422, 2.11, 6.278], [8.844, 5.83, 5.512], [1.598, 0.598, 6.859], [0.358, 1.871, 12.005], [4.932, 3.64, 12.374], [8.125, 0.488, 10.884], [9.036, 8.365, 6.17], [5.701, 2.99, 13.652], [6.899, 2.22, 6.952], [1.911, 8.028, 16.415], [2.257, 0.732, 8.337], [3.508, 6.393, 12.845], [8.907, 9.842, 10.095], [7.51, 6.721, 7.606], [4.508, 1.939, 7.74], [8.569, 0.456, 6.217], [8.615, 8.408, 10.83], [9.302, 6.947, 10.962], [5.689, 4.797, 7.132], [3.525, 7.415, 11.607], [2.621, 10.382, 5.823], [6.006, 6.187, 7.905], [9.541, 4.578, 6.227], [8.461, 1.982, 6.732], [3.824, 4.795, 12.757], [5.842, 6.07, 9.492], [9.826, 6.803, 12.574], [9.264, 9.726, 7.007], [6.587, 5.774, 10.916], [2.214, 0.426, 16.406], [1.624, 3.633, 6.832], [5.076, 0.037, 12.492], [0.799, 0.383, 11.696], [5.227, 0.574, 5.571], [6.296, 6.846, 12.052], [0.638, 4.596, 5.968], [0.062, 5.108, 14.58], [5.017, 7.252, 7.184], [0.548, 9.764, 12.852], [10.002, 3.258, 11.822], [9.304, 4.631, 7.861], [4.519, 5.859, 5.034], [5.155, 7.275, 5.557], [0.322, 10.137, 7.051], [7.074, 3.67, 16.316], [8.727, 3.312, 12.778], [6.736, 7.377, 5.173], [0.229, 6.981, 10.221], [4.384, 8.617, 5.136], [4.37, 9.854, 7.682], [1.832, 6.504, 13.157], [9.646, 3.42, 10.274], [4.02, 0.793, 11.533], [8.979, 3.137, 5.71], [3.017, 1.616, 15.729], [10.008, 3.449, 8.746], [6.023, 4.286, 11.357], [0.572, 4.446, 12.129], [3.648, 2.866, 22.445], [1.775, 6.574, 19.774], [8.891, 1.455, 21.96], [3.65, 1.493, 23.92], [1.9, 3.984, 22.143], [5.329, 10.219, 18.112], [0.149, 2.869, 22.441], [7.097, 7.419, 20.228], [5.499, 1.143, 19.804], [0.179, 5.368, 20.084], [5.396, 1.455, 21.959], [3.646, 6.753, 23.891], [1.917, 2.817, 18.45], [1.811, 8.119, 18.113], [7.057, 2.67, 20.265], [1.903, 9.24, 22.131], [5.263, 6.65, 19.797], [3.674, 2.615, 20.28], [7.148, 4.314, 23.964], [8.6, 4.994, 18.756], [3.645, 4.311, 23.966], [0.151, 8.123, 22.412], [5.396, 5.462, 23.529], [8.896, 3.98, 22.149], [2.882, 9.353, 16.129], [3.654, 9.549, 23.95], [8.901, 0.199, 23.537], [10.209, 9.304, 17.778], [5.396, 3.981, 22.154], [0.15, 4.314, 23.958], [7.151, 8.12, 22.416], [3.677, 3.946, 18.653], [0.147, 6.753, 23.883], [5.394, 6.708, 21.937], [3.699, 0.088, 20.139], [9.008, 6.696, 19.814], [5.405, 9.238, 22.134], [1.9, 6.713, 21.933], [3.584, 7.941, 20.253], [3.943, 4.319, 16.565], [7.145, 1.495, 23.921], [0.152, 9.551, 23.95], [0.15, 1.494, 23.911], [8.857, 1.199, 19.906], [3.652, 8.121, 22.413], [7.145, 6.754, 23.892], [7.16, 3.651, 18.322], [5.303, 2.479, 18.206], [2.442, 0.225, 11.537], [8.864, 2.431, 18.354], [8.892, 6.71, 21.934], [7.155, 9.55, 23.955], [5.69, 5.079, 18.628], [3.546, 5.419, 20.005], [0.012, 0.123, 19.324], [1.9, 5.462, 23.522], [0.209, 7.883, 20.31], [7.145, 2.867, 22.446], [0.167, 2.529, 20.324], [6.643, 9.707, 16.622], [8.898, 5.461, 23.524], [2.434, 0.319, 18.049], [7.242, 0.116, 19.796], [5.403, 0.199, 23.538], [1.904, 1.457, 21.958], [0.017, 3.858, 18.687], [8.9, 9.238, 22.132], [1.904, 0.199, 23.536], [0.628, 0.297, 16.247], [1.952, 1.347, 19.811], [3.657, 9.242, 18.631], [4.771, 7.577, 18.027], [6.232, 8.089, 15.605], [1.752, 4.611, 16.018], [9.099, 7.795, 18.213], [5.921, 8.522, 13.273], [5.113, 2.446, 15.739], [8.215, 5.788, 10.655], [1.765, 5.239, 18.14], [4.372, 6.973, 14.072], [2.628, 6.685, 15.987], [8.952, 3.412, 15.087], [6.111, 0.585, 15.435], [10.45, 3.706, 16.696], [1.513, 8.149, 11.424], [9.652, 9.93, 14.613], [8.622, 9.95, 16.76], [0.384, 8.25, 15.991], [7.345, 1.15, 12.874], [8.893, 1.399, 14.481], [4.871, 6.426, 16.146], [7.753, 9.609, 13.582]]}, "structure_after_r2SCAN": {"cell_angstrom": [10.5, 10.5, 29.0], "elements": "Si O Si Si Si O O Si O O Si O O O O O Si O Si O O O O Si O Si Si O O O O Si O O O Si Si Si O O O Si Si Si Si O Si O O O O O O Si O O Si O O O O O O O O O Si O O Si O O Hf Hf O O O O Hf O Hf O O O O O O O Hf O O O O Hf Hf O O O Hf Hf O O Hf Hf O O O Hf O O O O O O O Hf Hf O Hf O O O O O O O O Hf O Hf O Hf Hf O O Hf O Hf O Hf O Hf Hf O O Dy O Dy Dy O O O O Dy O O Gd Dy O O Gd O Dy O", "tags": "00010100000110000111010101100011010000111011011010101100001101001110101121222121112211121121222212212221221122112221221111221112121121122122111111111111111111111111", "positions_angstrom": [[4.517, 4.554, 6.025], [3.075, 4.313, 6.719], [4.161, 9.939, 6.043], [0.108, 5.635, 13.171], [8.043, 7.101, 6.108], [4.326, 0.484, 10.029], [4.951, 3.144, 5.369], [3.866, 0.668, 8.523], [1.1, 3.578, 8.386], [8.564, 9.489, 8.474], [5.426, 1.963, 6.386], [-0.054, 10.035, 10.424], [3.808, 2.318, 11.746], [9.339, 2.092, 8.114], [1.422, 2.11, 6.278], [8.844, 5.83, 5.512], [1.598, 0.598, 6.859], [0.154, 1.774, 12.039], [4.666, 3.564, 12.362], [7.98, 0.42, 10.857], [9.036, 8.365, 6.17], [5.44, 2.917, 13.642], [6.899, 2.22, 6.952], [1.508, 7.875, 16.376], [2.257, 0.732, 8.337], [3.223, 6.277, 12.873], [8.776, 9.766, 10.096], [7.51, 6.721, 7.606], [4.508, 1.939, 7.74], [8.569, 0.456, 6.217], [8.406, 8.321, 10.776], [9.066, 6.848, 10.911], [5.689, 4.797, 7.132], [3.276, 7.313, 11.648], [2.621, 10.382, 5.823], [6.006, 6.187, 7.905], [9.541, 4.578, 6.227], [8.461, 1.982, 6.732], [3.538, 4.686, 12.747], [5.734, 6.068, 9.48], [9.639, 6.775, 12.514], [9.264, 9.726, 7.007], [6.36, 5.703, 10.939], [1.815, 0.28, 16.374], [1.624, 3.633, 6.832], [4.828, -0.058, 12.522], [0.612, 0.286, 11.755], [5.227, 0.574, 5.571], [6.066, 6.755, 12.094], [0.638, 4.596, 5.968], [-0.34, 5.1, 14.606], [5.017, 7.252, 7.184], [0.323, 9.687, 12.914], [9.817, 3.166, 11.832], [9.304, 4.631, 7.861], [4.519, 5.859, 5.034], [5.155, 7.275, 5.557], [0.322, 10.137, 7.051], [6.64, 3.541, 16.296], [8.492, 3.203, 12.724], [6.736, 7.377, 5.173], [-0.024, 6.83, 10.137], [4.384, 8.617, 5.136], [4.37, 9.854, 7.682], [1.569, 6.407, 13.208], [9.614, 3.402, 10.266], [3.802, 0.704, 11.539], [8.979, 3.137, 5.71], [2.63, 1.455, 15.69], [10.008, 3.449, 8.746], [5.742, 4.221, 11.338], [0.362, 4.345, 12.246], [3.182, 2.659, 22.372], [1.314, 6.402, 19.712], [8.425, 1.248, 21.887], [3.184, 1.287, 23.847], [1.435, 3.777, 22.07], [4.859, 10.078, 18.098], [-0.317, 2.663, 22.368], [6.638, 7.248, 20.174], [5.035, 0.973, 19.743], [-0.285, 5.206, 20.016], [4.931, 1.249, 21.886], [3.18, 6.547, 23.818], [1.462, 2.679, 18.417], [1.386, 7.966, 18.076], [6.602, 2.483, 20.217], [1.437, 9.034, 22.058], [4.8, 6.48, 19.744], [3.225, 2.435, 20.219], [6.683, 4.108, 23.891], [8.132, 4.837, 18.712], [3.179, 4.105, 23.893], [-0.314, 7.917, 22.339], [4.931, 5.255, 23.456], [8.431, 3.774, 22.076], [2.475, 9.207, 16.114], [3.188, 9.343, 23.877], [8.435, -0.007, 23.464], [9.792, 9.127, 17.728], [4.93, 3.775, 22.081], [-0.315, 4.107, 23.885], [6.685, 7.914, 22.343], [3.241, 3.767, 18.603], [-0.318, 6.547, 23.81], [4.928, 6.502, 21.864], [3.239, -0.084, 20.114], [8.546, 6.53, 19.741], [4.94, 9.032, 22.061], [1.435, 6.507, 21.86], [3.126, 7.76, 20.208], [3.516, 4.152, 16.549], [6.68, 1.289, 23.848], [-0.313, 9.345, 23.877], [-0.316, 1.288, 23.838], [8.418, 1.036, 19.83], [3.187, 7.915, 22.34], [6.68, 6.547, 23.819], [6.71, 3.487, 18.285], [4.865, 2.324, 18.165], [2.247, 0.131, 11.554], [8.413, 2.292, 18.31], [8.427, 6.504, 21.861], [6.689, 9.344, 23.882], [5.25, 4.917, 18.598], [3.086, 5.252, 19.922], [-0.424, -0.035, 19.266], [1.434, 5.255, 23.449], [-0.249, 7.704, 20.249], [6.68, 2.661, 22.374], [-0.297, 2.364, 20.263], [6.254, 9.586, 16.675], [8.432, 5.255, 23.451], [2.033, 0.193, 18.019], [6.805, -0.032, 19.672], [4.938, -0.007, 23.465], [1.438, 1.251, 21.885], [-0.45, 3.704, 18.629], [8.435, 9.032, 22.059], [1.438, -0.007, 23.463], [0.229, 0.143, 16.244], [1.491, 1.186, 19.746], [3.21, 9.088, 18.609], [4.349, 7.442, 18.009], [5.854, 7.997, 15.639], [1.33, 4.483, 15.999], [8.668, 7.619, 18.146], [5.602, 8.416, 13.315], [4.72, 2.315, 15.676], [7.993, 5.662, 10.712], [1.291, 5.1, 18.088], [4.093, 6.817, 14.11], [2.267, 6.542, 15.981], [8.522, 3.336, 15.04], [5.743, 0.458, 15.492], [10.009, 3.563, 16.645], [1.242, 8.025, 11.376], [9.301, 9.831, 14.584], [8.231, 9.819, 16.749], [-0.02, 8.098, 15.948], [7.074, 1.053, 12.784], [8.546, 1.31, 14.474], [4.515, 6.268, 16.165], [7.435, 9.502, 13.546]]}, "notes_on_the_results": {"known_limit": "Where our DFT code holds a lanthanide's 4f shell in the core, it uses pslibrary's PAW files with an added f projector. That projector was set by agreement with VASP, so a repeat in VASP isn't wholly independent. "}, "run_times": ["melt and quench of 2 cells with the learned potential PET-MAD, 64 runs (164 atoms): 3,601 to 6,739 s each on 4 vCPUs (AMD EPYC).", "r²SCAN relaxation in VASP, 128 runs (164 atoms): 1,107 to 6,938 s each on 16 vCPUs (AMD EPYC, Intel Xeon).", "HSE06 single point in VASP, 4 runs (164 atoms): 1,391 to 2,169 s each on 16 vCPUs (AMD EPYC, Intel Xeon)."]}